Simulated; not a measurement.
{"formula": "Ca2LaSbO6", "space_group": "P2_1/c", "property": "spin–orbit splittings at the band edges", "method": {"name": "r²SCAN with spin–orbit coupling", "program": "dft", "known_error": "In our tests on 11 semiconductors with no atom heavier than tellurium, r²SCAN's split-off energies were typically 5% under the measured ones (in Carrier and Wei, arXiv:cond-mat/0403409), while its gaps are usually too narrow, and its spin splittings have had only one test against measurement (Sakano et al., arXiv:1205.3005)."}, "notes": ["The bands, and so the gap, were made self-consistent with spin–orbit coupling, with no atom moved.", "The crystal has an inversion, which with time reversal keeps every level twofold, so no band's spins are split.", "Coordinates of k are in the reciprocal axes of the conventional cell.", "The remaining notes are on the crystal's structure and ground state.", "A real form can lie above another if it is made at high pressure or temperature. DFT can also misrank two forms, as r²SCAN puts rutile above anatase, and hcp Co above bcc.", "The gap in r²SCAN is typically 20 to 30% too narrow, by our tests."], "values": {"r²SCAN_gap_without_the_coupling_eV": 4.29, "r²SCAN_gap_with_the_coupling_eV": 4.29, "valence_top_at": "zone-boundary point k = (0.5, 0, −1)", "conduction_bottom_at": "Γ", "valence_spin_splitting_meV": 0, "valence_spin_splitting_coefficient_α_eV_Å": 0, "conduction_spin_splitting_meV": 0, "conduction_spin_splitting_coefficient_α_eV_Å": 0}, "structure": {"cell": {"a": 5.67, "b": 5.984, "c": 10.044, "beta": 124.73}, "sites": [["Ca", "4e", 0.2497, 0.0488, 0.737], ["La", "2a", 0, 0, 0], ["Sb", "2d", 0.5, 0, 0.5], ["O", "4e", 0.1551, 0.0756, 0.278], ["O", "4e", 0.2553, 0.6708, 0.046], ["O", "4e", 0.4191, 0.2249, 0.0838]], "relaxed_in": "r²SCAN", "starting_structure": "a calculated one from the Materials Project"}, "ground_state": {"method": "r²SCAN", "program": "dft", "energy_above_hull_meV_per_atom": 64, "magnetic_order": "none"}, "notes_on_the_results": {"notes": ["Without the coupling, neither edge is a threefold level that lies clear of the other bands, so no split-off energy is given.", "The remaining notes are on the crystal's structure and ground state.", "The crystal lies 64 meV per atom above another structure of this formula, one from the Materials Project in space group Pc."]}, "run_times": {"this_property": ["r²SCAN+SOC single point with band energies (20 atoms, 36 k-points, with a search for the band edges over many further k-points): 19 s on 16 vCPUs (AMD EPYC)."]}}